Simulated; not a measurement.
{"formula": "Cd2Re2O7", "space_group": "Fd-3m", "property": "sound speeds, the Debye temperature, and rough estimates of the thermal conductivity", "method": {"name": "Christoffel's equation for sound, starting from the crystal as relaxed in r²SCAN", "program": "dft", "run_in": "r²SCAN", "by_quantity": ["Debye temperature, longitudinal speed of sound, transverse speed of sound: r²SCAN, from the elastic constants"], "in_general": "The elastic constants, from strained cells in the ground state's own method, give the speeds and the Debye temperature. Cahill's model gives the conductivity of a glass, and Slack's formula a rough one for the crystal, with no scattering calculated and the anharmonicity guessed from Poisson's ratio. In our test on 51 measured crystals, with r²SCAN's elastic constants, Slack's was typically off by a factor of 2.6, either way. The ground state's own program gives the stresses. Our own scripts fit the elastic constants to them, and apply the published formulas.", "caveats": ["The ground state's runs didn't search the filling of the open d or f shell, so a state of lower energy, perhaps with a gap, may have been missed."]}, "caution": "Some of these results are doubtful; see the notes after them.", "values": {"longitudinal_sound_speed_of_a_polycrystal_in_km/s": 5.82, "shear_sound_speed_of_a_polycrystal_in_km/s": 3.19, "Debye_mean_of_the_sound_speeds_in_km/s": 3.56, "highest_sound_speed_in_any_direction_in_km/s": 5.94, "lowest_sound_speed_in_any_direction_in_km/s": 2.98, "acoustic_impedance_of_a_polycrystal_in_MRayl": 51.2, "Debye_temperature_from_the_elastic_constants_in_K": 460, "least_lattice_thermal_conductivity_at_300_K_by_Cahill's_model_in_W/(m_K)": 1.1, "lattice_thermal_conductivity_at_300_K_by_Slack's_formula_in_W/(m_K)": null}, "structure": {"origin_choice": 2, "cell": {"a": 10.232}, "sites": [["Cd", "16c", 0, 0, 0], ["Re", "16d", 0.5, 0.5, 0.5], ["O", "8a", 0.125, 0.125, 0.125], ["O", "48f", 0.4319, 0.125, 0.125]], "relaxed_in": "r²SCAN", "starting_structure": "a measured one from the Crystallography Open Database"}, "notes_on_the_results": {"notes": ["Sound, from the elastic constants by the DFT code's r²SCAN: in a polycrystal 5.82 km/s lengthwise and 3.19 in shear, from a bulk modulus of 179 GPa, a shear modulus of 89.6 GPa and a density of 8.79 g/cm³. Its acoustic impedance is 51.2 MRayl.", "The three waves' speeds in km/s are 5.67, 3.34 and 3.34 along a. Over all directions they range from 2.98 to 5.94.", "Debye temperature: 460 K, from a mean speed of 3.56 km/s, which is over the single crystal's directions and weights the slowest waves most.", "Cahill's model gives 1.10 W/(m K) at 300 K for the conductivity that its lattice would have as a glass, which is roughly the least that it could have.", "In r²SCAN it is a metal, whose electrons carry and scatter heat, so Slack's estimate is left out.", "A strain moves atoms by up to 0.06 Å, so a constant may depend on the strain's size."]}, "run_times": {"this_calculation": ["r²SCAN relaxation in a fixed cell for the elastic constants, 5 runs (44 atoms, 7×7×7 k-mesh, spin-polarised): from 15 min (3 steps) to 2.2 h (11 steps) on 16 vCPUs, summing to 6.6 h.", "r²SCAN single point for the elastic constants (44 atoms, 7×7×7 k-mesh, spin-polarised): 4.9 min on 16 vCPUs (Intel Xeon).", "Together these used 107 vCPU-hours."]}}